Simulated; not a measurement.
{"formula": "BiOBr", "space_group": "P4/nmm", "property": "an insulator's gap by self-consistent GW, with excitons in the screening", "method": {"name": "QSGW with the vertex, starting from the crystal as relaxed in r²SCAN+rVV10", "program": "VASP 6.6.1; our DFT code", "as_run": ["QSGW with the vertex, by VASP on top of our DFT code's G₀W₀, on the structure that r²SCAN+rVV10 relaxed in our DFT code, without spin–orbit coupling or phonons. Starting from HSE06, the levels and orbitals are iterated in both G and the screening, first plainly and then with the attraction between electrons and holes in the screening."], "by_quantity": ["band gap, least direct gap: QSGW with the vertex"], "in_general": "Quasiparticle self-consistent GW, with a vertex that adds the attraction between electrons and holes to its screening, and so removes most of plain QSGW's excess. A like method missed measured gaps by 0.3 eV on average over 101 crystals (Großmann and colleagues, 2025). Spin–orbit coupling and phonons, which both narrow gaps, are left out. Our DFT code calculates the first step and VASP the further cycles. Our own scripts extrapolate the first step in plane waves and k-points, add the cycles' change, corrected for their coarse mesh, and interpolate onto denser bands."}, "notes": ["QSGW with the vertex, by VASP on top of our DFT code's G₀W₀, on the structure that r²SCAN+rVV10 relaxed in our DFT code, without spin–orbit coupling or phonons. Starting from HSE06, the levels and orbitals are iterated in both G and the screening, first plainly and then with the attraction between electrons and holes in the screening.", "The attraction between electrons and holes makes the electrons screen more strongly, and that is what narrows the gap.", "Spin–orbit coupling on Bi can narrow the gap by tenths of an eV or more where its p or d states form a band edge, above all a degenerate one."], "caution": "Some of these results are doubtful; see the notes after them.", "structure": {"origin_choice": 2, "cell": {"a": 3.919, "c": 8.161}, "sites": [["Bi", "2c", 0.25, 0.25, 0.1525], ["O", "2a", 0.75, 0.25, 0], ["Br", "2c", 0.25, 0.25, 0.6576]], "relaxed_in": "r²SCAN+rVV10", "starting_structure": "a measured one from the Crystallography Open Database"}, "values": {"band_gap_by_QSGW_with_the_vertex_in_eV": 3.7, "least_direct_gap_by_QSGW_with_the_vertex_in_eV": 4.06}, "notes_on_the_results": {"notes": ["Band gap by QSGW with the vertex: 3.70 eV, indirect, from a point near k = (0.4, 0, 0.5) to Z. The least direct gap is 4.06 eV, at Z. Here k is in the reciprocal axes of the conventional cell.", "Between the two edge states HSE06 gives a gap of 3.09 eV, one step of GW from it gives 3.76, QSGW gives 4.05 and QSGW with the vertex gives 3.70."], "on_the_method": {"caveats": ["The vertex's step is from 8 k-points, with 18 filled bands and 69 empty ones. The numerical error is about ±0.26 eV, its largest part from the last cycles' scatter."], "uncertainty_of_the_calculation": {"band gap": "0.26 eV"}}}, "run_times": {"this_calculation": ["Our DFT code, G₀W₀@HSE06 quasiparticle energies with their ground state, 2 runs (6 atoms, 313 bands, 100 eV screening cutoff): 61 s (16 k-points) and 4.8 min (64 k-points) on 4 vCPUs (AMD EPYC).", "Our DFT code, G₀W₀@r²SCAN quasiparticle energies with their ground state, 4 runs (6 atoms, 4 k-points): from 6 s (313 bands, 100 eV screening cutoff) to 2.1 min (1,239 bands, 260 eV screening cutoff) on 4 vCPUs (AMD EPYC), summing to 3.1 min.", "Our DFT code, r²SCAN+rVV10 single point with band energies (6 atoms, 64 k-points, bands at 6 k-points): 5 s on 4 vCPUs (AMD EPYC)."]}}